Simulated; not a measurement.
{"material": "amorphous SiO₂/largely crystalline HfO₂ with an oxide layer of 75% Ca and 25% Sr", "family": "dipole layers between amorphous silica and largely crystalline hafnia", "design": {"dopant": "Sr", "codopant": "Ca", "share": 75}, "added_cations_1e14_per_cm2": {"Ca": 5.44, "Sr": 1.81}, "method": "Learned potentials made this structure. NEP89 quenched the two films, and PET-MAD relaxed them, and then, with every mass set to 25 u, melted the middle of the stack at 5000 K, held it at 3200 K for 4.5 ps, cooled it to 1400 K in 9 ps and then to 100 K, and relaxed it. r²SCAN at 500 eV (PAW, Γ point, dipole correction) then relaxed it for up to 12 steps, towards 0.12 eV/Å. Atoms tagged 0 stayed where the potentials put them, and those tagged 2 moved as one body. The undoped stacks' and crystalline oxides' values were calculated beforehand in the DFT code, with the same PAW files. A threshold shift is the vacuum step of a blank, which is the same stack with a layer of HfO₂, less this stack's.", "check_against_measurements": "This method missed its check: for six elements, differences between mean shifts were 0.32 V off, where 0.25 was allowed and predicting no change gives 0.44. That supports a large change's direction, and not its size. The other quantities are unchecked. No measured shift was compared for Ca. Measured with Sr alone, in other stacks: the most negative of five caps of unknown dose (Kirsch et al., Applied Physics Letters, 2008), whose shifts were 0.25 to 0.6 V in size (Sivasubramani et al., VLSI Symposium 2007).", "limits": "There is no silicon channel, gate metal or fixed charge, and the layer was put at the interface by hand. The potentials have no explicit long-range electrostatics. PET-MAD's energies favour large dipoles more than r²SCAN's do, so it probably exaggerates differences between layers. The slab's free faces can set its gap. The melt's height is fixed by an assumed volume for each oxide, which the added thickness mostly repeats.", "note": "This is one small glass. Its step scatters from glass to glass by 0.6 to 1.2 V, depending on the layer, so only the mean of many is a prediction. A state's shares are as the DFT code divides it among the atoms, and another division would give other shares.", "zero_of_the_shifts": "The blank only adds HfO₂ to HfO₂, which should shift nothing, yet its vacuum step lies 0.26 ± 0.05 V from that of the stack with no layer, for an unknown cause. So the zero of these shifts is unsure by about that much, and those from the blank were mostly more negative than the measured ones.", "threshold_shift_of_all_cells_V": {"mean": -0.994, "standard_error": 0.088, "cells": 128, "mean_from_the_stack_with_no_layer": -0.729}, "r2SCAN": {"vacuum_step_hafnia_less_silica_eV": -1.381, "slab_gap_eV": 3.957, "highest_filled_state_shares": {"O": 0.94, "Si": 0.0, "Hf": 0.03, "Sr": 0.01, "Ca": 0.01}, "lowest_empty_state_shares": {"O": 0.41, "Si": 0.0, "Hf": 0.58, "Sr": 0.0, "Ca": 0.01}, "threshold_shift_V": 0.21, "largest_force_left_eV_per_angstrom": 0.083, "dopants": {"Ca": {"effective_coordination_number": 4.9, "oxygen_bond_angstrom": 2.339, "share_of_its_oxygens_on_Si": 0.45, "share_of_its_oxygens_on_Hf": 0.62}, "Sr": {"effective_coordination_number": 4.88, "oxygen_bond_angstrom": 2.521, "share_of_its_oxygens_on_Si": 0.45, "share_of_its_oxygens_on_Hf": 0.64}}, "Si_O_Si_bridges": 42, "oxygens_on_one_Si": 12, "O_O_bonds": 0}, "structure_from_the_learned_potentials": {"cell_angstrom": [10.5, 10.5, 29.0], "elements": "O O O O O Si Si O O O O O O O Si O O Si O O O Si Si Si Si O O Si O O O Si O Si O O O O O O O Si O O O Si O Si O O Si Si O O Si O Si O O Si Si O O O Si O Si O O Si O Si Hf Hf Hf Hf Hf O O O O Hf O O Hf O Hf Hf Hf O O O O Hf O Hf O O O O O O O O O O O O O O O Hf Hf O Hf O Hf O O O Hf O Hf O O O O Hf O Hf O Hf Hf Hf O O O O O O O O O Hf Sr Sr Ca O Ca O O Ca O O Ca O Ca O Ca O", "tags": "1110111100111110000111101000101100000110110110000100000100101100011000012121212121222121221112221112222122112112122122121111221111112122122122111111111111111111", "positions_angstrom": [[9.778, 1.742, 17.583], [2.721, 10.315, 10.608], [2.151, 4.514, 10.193], [6.349, 4.383, 5.927], [6.96, 9.166, 9.092], [4.82, 5.195, 13.179], [2.303, 4.389, 11.811], [3.771, 5.998, 14.159], [3.03, 7.819, 6.279], [0.044, 4.913, 8.658], [10.09, 0.373, 10.093], [7.645, 9.34, 11.58], [7.022, 4.399, 11.122], [5.683, 6.314, 12.325], [0.186, 2.03, 16.235], [4.617, 9.996, 6.448], [5.6, 1.878, 5.933], [1.66, 4.864, 8.714], [2.139, 3.711, 7.682], [1.236, 5.587, 15.061], [2.11, 7.944, 14.146], [8.865, 8.275, 11.545], [2.612, 9.912, 9.021], [7.954, 4.515, 6.191], [6.798, 5.948, 11.145], [3.749, 8.804, 8.628], [10.024, 2.492, 7.613], [2.183, 3.877, 6.061], [8.801, 5.233, 14.291], [4.959, 3.397, 8.007], [8.946, 1.805, 12.241], [2.135, 6.369, 13.95], [3.728, 3.622, 5.631], [8.817, 10.15, 6.327], [9.662, 0.844, 5.596], [1.021, 2.878, 5.465], [1.15, 9.013, 8.626], [1.538, 3.187, 12.525], [6.482, 6.656, 9.693], [2.187, 6.271, 8.119], [3.916, 4.344, 12.103], [4.029, 0.626, 11.201], [5.723, 0.973, 8.406], [9.654, 8.35, 10.128], [3.09, 0.904, 8.33], [6.803, 7.678, 8.478], [1.872, 5.429, 5.652], [10.202, 9.527, 9.11], [5.679, 7.827, 7.309], [4.151, 1.166, 12.66], [5.149, 3.364, 6.379], [10.038, 2.383, 5.985], [9.385, 9.998, 7.829], [8.171, 4.303, 7.807], [5.798, 0.552, 6.824], [4.315, 2.036, 10.31], [9.48, 3.697, 8.555], [8.848, 3.365, 5.445], [7.489, 1.053, 10.27], [4.233, 8.568, 7.114], [6.813, 10.078, 10.399], [9.303, 2.973, 9.976], [7.244, 10.468, 6.444], [8.555, 5.945, 5.675], [9.135, 7.288, 6.394], [1.743, 5.799, 12.464], [4.412, 1.926, 8.706], [8.223, 7.359, 7.753], [0.26, 7.228, 6.572], [1.817, 6.752, 6.607], [8.934, 8.699, 5.593], [9.036, 1.511, 10.685], [0.993, 1.427, 23.119], [4.763, 5.18, 19.06], [3.587, 3.177, 22.034], [9.608, 8.354, 19.297], [8.835, 6.677, 22.01], [4.547, 2.017, 17.625], [2.471, 4.925, 21.738], [3.363, 6.438, 19.933], [7.716, 4.928, 21.726], [10.022, 5.331, 16.043], [4.958, 3.181, 23.507], [7.4, 10.171, 23.544], [6.252, 1.425, 23.13], [5.335, 8.684, 17.354], [3.588, 6.678, 22.031], [8.337, 7.099, 14.11], [8.833, 10.176, 22.01], [2.144, 3.174, 23.555], [4.118, 10.491, 15.375], [8.05, 5.381, 17.092], [5.293, 10.162, 10.881], [6.252, 4.926, 23.127], [10.202, 3.176, 23.486], [0.997, 4.924, 23.121], [9.946, 3.301, 15.518], [1.707, 2.523, 16.617], [6.682, 7.484, 15.156], [4.997, 1.433, 21.548], [4.998, 8.427, 21.547], [7.401, 6.677, 23.542], [2.143, 6.677, 23.547], [6.396, 0.013, 18.89], [7.717, 8.426, 21.723], [10.244, 1.43, 21.529], [8.913, 3.041, 19.886], [6.572, 4.109, 18.966], [10.245, 8.431, 21.531], [0.992, 7.41, 19.298], [6.87, 1.071, 16.206], [6.254, 8.424, 23.126], [6.665, 7.02, 17.127], [7.4, 3.178, 23.544], [0.996, 8.428, 23.118], [9.555, 7.326, 15.647], [3.586, 10.18, 22.03], [4.956, 10.18, 23.502], [8.012, 8.286, 18.079], [2.142, 10.177, 23.551], [2.006, 9.119, 18.604], [10.404, 5.12, 18.106], [2.745, 2.582, 18.374], [6.018, 6.86, 19.227], [10.203, 6.678, 23.485], [4.957, 6.678, 23.507], [1.175, 3.247, 19.632], [5.531, 8.821, 19.435], [3.992, 3.264, 19.923], [1.521, 5.368, 19.464], [2.82, 4.679, 18.15], [8.461, 4.83, 19.036], [8.834, 3.178, 22.011], [10.451, 1.607, 19.483], [2.469, 1.429, 21.736], [10.245, 4.925, 21.533], [8.138, 6.78, 11.756], [2.472, 8.43, 21.737], [4.995, 4.931, 21.548], [1.723, 0.771, 18.881], [10.201, 10.182, 23.484], [7.716, 1.426, 21.732], [8.837, 6.555, 19.948], [5.254, 0.297, 16.883], [6.459, 3.584, 16.132], [2.611, 1.62, 14.329], [0.676, 8.976, 15.511], [0.336, 0.743, 15.292], [6.126, 2.659, 12.043], [3.736, 9.663, 19.675], [9.209, 10.303, 19.882], [9.887, 3.527, 13.143], [5.714, 4.088, 13.916], [0.07, 9.346, 17.843], [4.09, 8.23, 15.276], [5.231, 5.595, 17.112], [8.386, 10.45, 17.4], [2.551, 8.658, 16.901], [6.052, 2.066, 19.682], [9.557, 8.348, 12.998]]}, "structure_after_r2SCAN": {"cell_angstrom": [10.5, 10.5, 29.0], "elements": "O O O O O Si Si O O O O O O O Si O O Si O O O Si Si Si Si O O Si O O O Si O Si O O O O O O O Si O O O Si O Si O O Si Si O O Si O Si O O Si Si O O O Si O Si O O Si O Si Hf Hf Hf Hf Hf O O O O Hf O O Hf O Hf Hf Hf O O O O Hf O Hf O O O O O O O O O O O O O O O Hf Hf O Hf O Hf O O O Hf O Hf O O O O Hf O Hf O Hf Hf Hf O O O O O O O O O Hf Sr Sr Ca O Ca O O Ca O O Ca O Ca O Ca O", "tags": "1110111100111110000111101000101100000110110110000100000100101100011000012121212121222121221112221112222122112112122122121111221111112122122122111111111111111111", "positions_angstrom": [[10.025, 1.839, 17.531], [2.732, 10.31, 10.604], [2.177, 4.53, 10.188], [6.349, 4.383, 5.927], [6.967, 9.17, 9.071], [4.929, 5.176, 13.146], [2.384, 4.436, 11.8], [3.931, 6.009, 14.143], [3.03, 7.819, 6.279], [0.044, 4.913, 8.658], [10.086, 0.352, 10.115], [7.656, 9.283, 11.563], [7.095, 4.381, 11.072], [5.782, 6.299, 12.303], [0.428, 2.135, 16.191], [4.617, 9.996, 6.448], [5.6, 1.878, 5.933], [1.66, 4.864, 8.714], [2.139, 3.711, 7.682], [1.436, 5.712, 15.062], [2.344, 8.03, 14.076], [8.905, 8.252, 11.493], [2.609, 9.911, 9.018], [7.954, 4.515, 6.191], [6.873, 5.928, 11.116], [3.749, 8.804, 8.628], [10.024, 2.492, 7.613], [2.183, 3.877, 6.061], [8.949, 5.267, 14.274], [4.959, 3.397, 8.007], [8.92, 1.817, 12.239], [2.326, 6.449, 13.92], [3.728, 3.622, 5.631], [8.817, 10.15, 6.327], [9.662, 0.844, 5.596], [1.021, 2.878, 5.465], [1.15, 9.013, 8.626], [1.616, 3.246, 12.534], [6.498, 6.655, 9.69], [2.187, 6.271, 8.119], [4.0, 4.349, 12.072], [4.054, 0.611, 11.179], [5.723, 0.973, 8.406], [9.648, 8.318, 10.062], [3.084, 0.903, 8.32], [6.803, 7.678, 8.478], [1.872, 5.429, 5.652], [10.202, 9.527, 9.11], [5.679, 7.827, 7.309], [4.246, 1.156, 12.627], [5.149, 3.364, 6.379], [10.038, 2.383, 5.985], [9.385, 9.998, 7.829], [8.171, 4.303, 7.807], [5.798, 0.552, 6.824], [4.324, 2.025, 10.298], [9.48, 3.697, 8.555], [8.848, 3.365, 5.445], [7.494, 1.027, 10.278], [4.233, 8.568, 7.114], [6.824, 10.046, 10.398], [9.317, 2.954, 9.97], [7.244, 10.468, 6.444], [8.555, 5.945, 5.675], [9.135, 7.288, 6.394], [1.892, 5.868, 12.451], [4.407, 1.922, 8.695], [8.223, 7.359, 7.753], [0.26, 7.228, 6.572], [1.817, 6.752, 6.607], [8.934, 8.699, 5.593], [9.038, 1.501, 10.688], [1.278, 1.569, 23.048], [5.016, 5.304, 18.984], [3.872, 3.319, 21.964], [9.874, 8.488, 19.218], [9.121, 6.819, 21.94], [4.798, 2.133, 17.554], [2.756, 5.068, 21.668], [3.629, 6.574, 19.865], [8.001, 5.07, 21.656], [10.225, 5.417, 16.008], [5.243, 3.323, 23.437], [7.685, 10.313, 23.474], [6.537, 1.567, 23.06], [5.597, 8.804, 17.282], [3.873, 6.821, 21.961], [8.514, 7.138, 14.061], [9.119, 10.319, 21.939], [2.43, 3.316, 23.485], [4.376, 10.606, 15.32], [8.287, 5.499, 17.06], [5.298, 10.123, 10.854], [6.538, 5.069, 23.057], [10.487, 3.318, 23.415], [1.282, 5.066, 23.05], [10.164, 3.393, 15.482], [1.938, 2.644, 16.583], [6.859, 7.551, 15.084], [5.282, 1.575, 21.478], [5.283, 8.569, 21.477], [7.686, 6.819, 23.471], [2.428, 6.819, 23.477], [6.662, 0.14, 18.823], [8.002, 8.568, 21.653], [10.53, 1.572, 21.459], [9.19, 3.181, 19.818], [6.823, 4.236, 18.914], [10.53, 8.573, 21.46], [1.253, 7.532, 19.218], [7.125, 1.192, 16.146], [6.539, 8.566, 23.055], [6.912, 7.134, 17.067], [7.686, 3.32, 23.473], [1.282, 8.57, 23.048], [9.744, 7.404, 15.572], [3.871, 10.322, 21.96], [5.242, 10.322, 23.432], [8.259, 8.415, 18.021], [2.427, 10.32, 23.481], [2.269, 9.24, 18.522], [10.644, 5.223, 18.056], [3.003, 2.703, 18.324], [6.282, 6.981, 19.154], [10.488, 6.82, 23.415], [5.242, 6.82, 23.437], [1.455, 3.369, 19.588], [5.808, 8.943, 19.365], [4.269, 3.396, 19.85], [1.773, 5.49, 19.399], [3.073, 4.799, 18.09], [8.702, 4.968, 19.004], [9.119, 3.32, 21.94], [10.718, 1.74, 19.426], [2.754, 1.571, 21.665], [10.53, 5.067, 21.462], [8.224, 6.745, 11.712], [2.757, 8.573, 21.667], [5.28, 5.074, 21.477], [1.982, 0.891, 18.817], [10.486, 10.325, 23.414], [8.001, 1.568, 21.662], [9.108, 6.697, 19.884], [5.512, 0.412, 16.818], [6.712, 3.7, 16.068], [2.849, 1.774, 14.332], [0.902, 9.067, 15.442], [0.59, 0.859, 15.232], [6.207, 2.622, 11.99], [4.006, 9.777, 19.58], [9.495, 10.439, 19.806], [9.96, 3.501, 13.133], [5.802, 4.042, 13.868], [0.325, 9.448, 17.744], [4.349, 8.341, 15.181], [5.486, 5.708, 17.048], [8.635, 10.571, 17.344], [2.814, 8.769, 16.825], [6.315, 2.192, 19.604], [9.674, 8.368, 12.895]]}, "run_times": ["melt and quench of 2 cells with the learned potential PET-MAD, 64 runs (160 atoms): 1,913 to 5,039 s each on 4 vCPUs (AMD EPYC, Intel Xeon).", "r²SCAN relaxation, 128 runs (160 atoms): 140 to 830 s each on 16 vCPUs (AMD EPYC, Intel Xeon).", "HSE06 single point, 4 runs (160 atoms): 437 to 638 s each on 16 vCPUs (AMD EPYC)."]}